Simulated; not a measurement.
{"formula": "C14H14Br4O5", "space_group": "P-1", "property": "spin–orbit splittings at the band edges", "method": {"name": "r²SCAN with spin–orbit coupling", "program": "dft", "known_error": "In our tests on 11 semiconductors with no atom heavier than tellurium, r²SCAN's split-off energies were typically 5% under the measured ones (in Carrier and Wei, arXiv:cond-mat/0403409), while its gaps are usually too narrow, and its spin splittings have had only one test against measurement (Sakano et al., arXiv:1205.3005)."}, "notes": ["The bands, and so the gap, were made self-consistent with spin–orbit coupling, with no atom moved.", "The crystal has an inversion, which with time reversal keeps every level twofold, so no band's spins are split.", "Coordinates of k are in the reciprocal axes of the conventional cell.", "The remaining notes are on the crystal's structure and ground state.", "In a crystal of molecules, the gap in r²SCAN+rVV10 was typically 35 to 45% narrower than by G₀W₀ in our tests."], "values": {"r²SCAN_gap_without_the_coupling_eV": 3.76, "r²SCAN_gap_with_the_coupling_eV": 3.76, "valence_top_at": "near k = (−0.08, 0.08, 0.08)", "conduction_bottom_at": "near k = (0.46, −0.46, 0.04)", "valence_spin_splitting_meV": 0, "valence_spin_splitting_coefficient_α_eV_Å": 0, "conduction_spin_splitting_meV": 0, "conduction_spin_splitting_coefficient_α_eV_Å": 0}, "structure": {"cell": {"a": 6.738, "b": 8.335, "c": 15.445, "alpha": 99.71, "beta": 92.9, "gamma": 100.96}, "sites": [["C", "2i", 0.0144, 0.4366, 0.1768], ["C", "2i", 0.0136, 0.348, 0.2451], ["C", "2i", 0.0441, 0.6479, 0.9174], ["C", "2i", 0.0634, 0.4321, 0.3312], ["C", "2i", 0.0666, 0.6111, 0.1951], ["C", "2i", 0.1113, 0.6911, 0.2827], ["C", "2i", 0.1121, 0.6036, 0.3517], ["C", "2i", 0.3759, 0.1926, 0.7538], ["C", "2i", 0.3755, 0.2561, 0.6763], ["C", "2i", 0.412, 0.4264, 0.676], ["C", "2i", 0.4162, 0.3052, 0.8324], ["C", "2i", 0.4499, 0.5371, 0.7568], ["C", "2i", 0.4538, 0.4755, 0.8348], ["C", "2i", 0.4845, 0.7207, 0.756], ["H", "2i", 0.0272, 0.7865, 0.7688], ["H", "2i", 0.1047, 0.8097, 0.1407], ["H", "2i", 0.0573, 0.0617, 0.0923], ["H", "2i", 0.0883, 0.3609, 0.0442], ["H", "2i", 0.1508, 0.586, 0.9481], ["H", "2i", 0.1505, 0.6684, 0.419], ["H", "2i", 0.1682, 0.9394, 0.0346], ["H", "2i", 0.2555, 0.83, 0.8942], ["H", "2i", 0.3483, 0.06, 0.7523], ["H", "2i", 0.3707, 0.405, 0.5507], ["H", "2i", 0.3649, 0.2379, 0.2657], ["H", "2i", 0.3747, 0.7432, 0.707], ["H", "2i", 0.4, 0.1157, 0.1362], ["H", "2i", 0.4837, 0.5614, 0.897], ["O", "2i", 0.067, 0.6879, 0.1256], ["O", "2i", 0.1297, 0.8207, 0.9251], ["O", "2i", 0.1683, 1.0011, 0.0947], ["O", "2i", 0.4149, 0.4925, 0.602], ["O", "2i", 0.4665, 0.816, 0.8395], ["Br", "2i", 0.0651, 0.3057, 0.4224], ["Br", "2i", 0.1661, 0.9262, 0.3101], ["Br", "2i", 0.3294, 0.1083, 0.5663], ["Br", "2i", 0.4166, 0.2236, 0.9405]], "relaxed_in": "r²SCAN+rVV10", "starting_structure": "a measured one from the Crystallography Open Database"}, "ground_state": {"method": "r²SCAN+rVV10", "program": "dft", "energy_above_hull_meV_per_atom": 236, "magnetic_order": "none"}, "notes_on_the_results": {"notes": ["Without the coupling, neither edge is a threefold level that lies clear of the other bands, so no split-off energy is given.", "The remaining notes are on the crystal's structure and ground state.", "Its volume ends 7% smaller than in the measured structure from which it began. The calculation leaves out thermal and zero-point expansion."]}, "run_times": {"this_property": ["r²SCAN single point, 2 runs (74 atoms): 6 s (12 k-points) and 18 s (50 k-points) on 16 vCPUs (AMD EPYC).", "r²SCAN single point with band energies, 4 runs (74 atoms, 12 k-points): from 9 s (bands at 15 k-points) to 32 s (bands at 74 k-points) on 16 vCPUs (AMD EPYC), summing to 76 s.", "r²SCAN+SOC single point with band energies (74 atoms, 12 k-points, with a search for the band edges over many further k-points): 24 s on 16 vCPUs (AMD EPYC).", "Together these used 33 vCPU-minutes."]}}